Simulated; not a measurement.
{"formula": "Rb3Ir2H9", "space_group": "P6_3/mmc", "property": "refractive index and optical absorption", "method": {"name": "r²SCAN by independent particles, moved to HSE06's gap, without excitons, local fields, phonons or spin–orbit coupling", "program": "dft", "known_error": "In our tests on 54 crystals with direct gaps over 1.2 eV, it missed the refractive index measured below the gap by 3% on average, while Abbe numbers were about a quarter too high, and absorption near the edge was often only half the measured."}, "notes": ["If p, d or f levels of Ir form a band edge, spin–orbit coupling mixes them, which can brighten a weak or forbidden transition, though not one that parity forbids.", "If this gap lies between the filled and the empty d levels of Ir, excitations within that shell can absorb light far below it.", "The onsets share the error of HSE06's gap. In our tests on nine compounds of Pd, Pt or Ir without moments, none an oxide, fluoride or chloride, HSE06 missed the measured gap by 0.3 eV on average, either way.", "The remaining notes are on the crystal's structure and ground state.", "The gap in r²SCAN is typically 20 to 30% too narrow, by our tests."], "structure": {"cell": {"a": 5.959, "c": 14.922}, "sites": [["Rb", "2b", 0, 0, 0.25], ["Rb", "4f", "1/3", "2/3", 0.0859], ["Ir", "4f", "1/3", "2/3", 0.6656], ["H", "6h", 0.5347, 0.0694, 0.25], ["H", "12k", 0.2152, 0.4304, 0.5952]], "relaxed_in": "r²SCAN", "starting_structure": "a calculated one from the Alexandria database"}, "values": {"refractive_index_at_long_wavelengths": 1.79, "electronic_permittivity": 3.2, "refractive_index_at_589_nm": 1.83, "refractive_index_at_589_nm_by_polarisation": {"across c": 1.77, "along c": 1.96}, "birefringence_at_long_wavelengths": 0.166, "birefringence_at_589_nm": 0.187, "abbe_number": 24, "onset_of_direct_absorption_at_1_per_μm_eV": 3.65, "onset_above_band_gap_eV": 0.14, "onset_of_direct_absorption_at_10_per_μm_eV": 5.49, "direct_absorption_at_589_nm_per_μm": 0, "efficiency_of_an_ideal_solar_cell_0.5_μm_thick_by_direct_absorption_percent": 0.7}, "ground_state": {"method": "r²SCAN", "program": "dft", "energy_above_hull_meV_per_atom": 0, "magnetic_order": "none"}, "notes_on_the_results": {"notes": ["Every transition is moved up by 0.93 eV, which makes the least direct gap 3.56 eV, as in HSE06. The band gap in HSE06 is 3.51 eV, and without phonons nothing is absorbed between the two.", "The transition across r²SCAN's least direct gap, at M, is weak: its Kane energy 2|p|²/m is 0.01 eV, as a mean over polarisations (0.02 across c and 0.00 along c). That is summed over the 2 transitions within about 0.03 eV of the lowest. The first transition at that point whose mean Kane energy is 1 eV or more lies 1.91 eV higher.", "The polarisations' onsets lie close together: their spread, from where one reaches 1 per μm to where all do, is 0.02 eV.", "Up to 11 eV, the mean ε₂, smoothed by 0.1 eV, has peaks of 0.72 at 4.4 eV, 6.3 at 6.1 eV and 3.8 at 8.9 eV."]}, "run_times": {"this_property": ["HSE06 single point with band energies (28 atoms, 32 k-points, bands at 2 k-points): 19 s on 16 vCPUs (Intel Xeon 6975P-C).", "r²SCAN single point with independent-particle optics (28 atoms, 50 k-points, 184 bands, k·p interpolation between the k-points): 82 s on 4 vCPUs (Intel Xeon).", "r²SCAN single point with independent-particle optics (28 atoms, 50 k-points, 1 k-point for the optics, 67 empty bands): 27 s on 4 vCPUs (Intel Xeon).", "Together these used 12 vCPU-minutes."]}}